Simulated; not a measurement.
{"formula": "Cs2MgMnF6", "space_group": "R3m", "property": "band gap", "method": {"name": "HSE06, without phonons or spin–orbit coupling", "program": "dft"}, "notes": ["The least direct gap is taken within one spin.", "Excitations within a partly filled d shell can absorb light far below this gap.", "The remaining notes are on the crystal's structure and ground state.", "r²SCAN+U can choose the wrong magnetic order, or give one to a crystal that really has none."], "values": {"band_gap_eV": 6.07, "gap_type": "between opposite spins", "valence_top_at": "Γ", "conduction_bottom_at": "Γ", "least_direct_gap_eV": 6.08, "least_direct_gap_at": "Γ", "sizes_of_the_largest_moments_within_atomic_spheres_μB": {"Mn": 4.31}}, "structure": {"cell": {"a": 6.207, "c": 29.868}, "sites": [["Cs", "3a", 0, 0, 0], ["Cs", "3a", 0, 0, 0.1531], ["Cs", "3a", 0, 0, 0.4133], ["Cs", "3a", 0, 0, 0.5679], ["Mg", "3a", 0, 0, 0.6915], ["Mg", "3a", 0, 0, 0.7827], ["Mn", "3a", 0, 0, 0.2864], ["Mn", "3a", 0, 0, 0.8772], ["F", "9b", 0.1385, 0.8615, 0.7388], ["F", "9b", 0.1697, 0.8303, 0.9117], ["F", "9b", 0.1724, 0.8276, 0.3246], ["F", "9b", 0.1914, 0.8086, 0.4918]], "relaxed_in": "r²SCAN+U (U = 1.7 eV on Mn)", "starting_structure": "a guess, made by putting other elements into another crystal's structure, and relaxing or resizing it with learned potentials"}, "ground_state": {"method": "r²SCAN+U", "program": "dft", "energy_above_hull_meV_per_atom": 0, "band_gap_eV": 5.06, "magnetic_order": "ferrimagnetic"}, "notes_on_the_results": {"notes": ["The valence top is in the spin of the negative moments, and the conduction bottom in the other."], "on_the_method": {"known_error": "We have no test on such salts of divalent manganese, and in our tests on ten ionic halides without moments, to which it gave 4 to 6 eV, HSE06 was 1.1 to 2.6 eV narrower than the measured band gap."}}, "run_times": {"this_property": ["HSE06 single point with band energies (20 atoms, 25 k-points, bands at 3 k-points, spin-polarised): 85 s on 16 vCPUs (Intel Xeon)."]}}